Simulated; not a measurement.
{"material": "amorphous Si₇₈Ge₂₂ oxide", "family": "silicate glasses and oxynitrides", "design": {"base": "Si", "second": "Ge", "second_percent": 22, "third": null, "third_percent": 0, "fourth": null, "fourth_percent": 0, "nitrogen": 0}, "nominal_atomic_percent": {"Ge": 7.33, "O": 66.67, "Si": 26.0}, "method": "One cell of this glass, which learned potentials quenched from the melt and DFT then relaxed. One cell's values scatter about the glass's. Springs kept the hot anions from pairing. So fast a quench leaves more disorder than a real glass has, and the composition may really crystallise or unmix. VASP then calculated the cells in r²SCAN+rVV10 at one k-point, without spin. A cell counts as relaxed if no force is over 0.15 eV/Å. A learned potential proposes how the ions follow a strain or a field, and directions in which it slides are pinned. That can leave one cell's modulus a fifth too high. The moduli are Voigt's averages, an upper bound. Neighbours are counted within 1.32 times the cation's usual distance to its three nearest anions, and their means are over the cations. The mean bond length averages each kind of bond's median. The formation energy is from the elements' crystals and molecules, whose runs had their own cutoff and k-meshes, with no correction. The electrons' responses are plain r²SCAN's. The spectrum is of independent electrons on a finer mesh, with the empty bands raised by HSE06's shift. Tauc's line is fitted where α is 30,000 to 100,000 per cm, and no gap is given where it ends well below the cells' lowest transitions. The index is at 633 nm, from ε∞ in a finite field, with that spectrum's dispersion.", "check_against_measurements": {"summary": "Against measurements on dense films and bulk glasses of oxides and oxynitrides, this method's mean error, and its root-mean-square error in a change, were: density 1% low and 5% (45 cases); Young's modulus 18% low and 21% (29 cases); index 1% high and 3% (34 cases); dielectric constant κ 3% low and 37% (76 cases); Tauc gap 13% low and 23% (31 cases, and 1 with no value). Over amorphous materials of all sorts, they were 1% high and 2% for 50 bond lengths, and 1% high and 13% for 53 coordination numbers. No formation energy or thermal conductivity was compared.", "properties": {"density": {"bar": "met", "least_change_taken_as_resolved": "12%"}, "Young's modulus": {"bar": "missed, with an error in a change of 21% (23% among films), against a bar of 11% and 64% for predicting no change", "least_change_taken_as_resolved": "26%"}, "refractive index": {"bar": "missed, with an error in a change of 4.1% among films, against a bar of 3.5% and 19% for predicting no change", "least_change_taken_as_resolved": "7%"}, "dielectric constant κ": {"bar": "missed, with an error in a change of 37% (45% among films), against a bar of 15% and 90% for predicting no change", "least_change_taken_as_resolved": "57%"}, "Tauc gap": {"bar": "missed, with an error in a change of 23%, against a bar of 9% and 39% for predicting no change", "least_change_taken_as_resolved": "26%"}, "mean bond length": {"bar": "missed, with an error in a change of 2.7% among films, against a bar of 2% and 22% for predicting no change", "least_change_taken_as_resolved": "4%"}, "mean coordination number": {"bar": "missed, with an error in a change of 13% (15% among films), against a bar of 10% and 69% for predicting no change", "least_change_taken_as_resolved": "17%"}}}, "atoms_in_the_cell": {"Ge": 7, "O": 66, "Si": 26}, "density_g_per_cm3": 2.333, "youngs_modulus_gpa": 56.864, "mean_coordination": 4.03, "mean_bond_length_angstrom": 1.649, "formation_energy_ev_per_atom": -2.687, "bulk_modulus_gpa": 42.144, "shear_modulus_gpa": 22.298, "failures": [], "structure_from_the_learned_potential": {"cubic_cell_side_angstrom": 11.798, "positions_angstrom": {"Ge": [[1.652, 3.415, 6.761], [5.994, 2.68, 3.804], [4.268, 1.604, 5.783], [11.054, 0.414, 10.523], [11.107, 7.81, 5.791], [3.597, 4.7, 4.411], [10.607, 3.829, 5.576]], "O": [[3.574, 7.911, 5.833], [10.543, 5.494, 2.401], [0.54, 2.121, 7.406], [9.955, 6.619, 9.764], [10.099, 3.486, 7.258], [10.515, 0.737, 2.598], [2.739, 2.517, 5.799], [7.39, 3.959, 7.387], [2.138, 4.458, 10.931], [11.111, 9.525, 5.849], [3.448, 9.736, 7.828], [8.22, 1.504, 7.065], [0.928, 7.207, 5.714], [5.709, 0.152, 1.061], [10.242, 7.116, 7.147], [5.566, 3.775, 2.464], [10.349, 7.431, 4.281], [10.411, 11.745, 6.882], [10.687, 2.376, 4.636], [3.649, 0.017, 6.236], [4.897, 3.731, 5.001], [6.18, 6.152, 1.496], [10.285, 1.411, 8.974], [0.45, 4.386, 5.881], [5.256, 9.916, 11.372], [2.262, 3.985, 8.312], [8.451, 11.314, 8.672], [2.736, 2.785, 1.222], [6.181, 7.664, 10.444], [8.438, 6.342, 0.161], [9.574, 4.999, 4.794], [4.346, 3.04, 10.975], [8.393, 4.592, 9.888], [5.29, 7.869, 7.977], [2.818, 5.326, 5.873], [2.244, 4.113, 3.466], [0.826, 11.558, 10.277], [5.6, 1.927, 6.909], [8.331, 6.703, 2.84], [7.301, 2.845, 5.017], [10.047, 10.848, 10.688], [8.462, 0.705, 0.913], [11.74, 3.599, 9.477], [0.429, 3.794, 1.529], [2.631, 7.157, 7.873], [4.295, 5.925, 3.365], [6.679, 2.412, 0.199], [9.7, 9.043, 8.848], [1.215, 10.946, 6.989], [1.891, 2.054, 10.255], [5.505, 0.694, 10.356], [2.895, 0.245, 8.735], [6.453, 2.923, 9.448], [3.955, 5.099, 0.852], [10.456, 4.802, 11.628], [3.286, 11.729, 11.361], [7.15, 8.447, 0.993], [6.058, 5.522, 9.016], [7.073, 1.69, 2.779], [7.828, 7.307, 8.33], [9.682, 3.065, 1.648], [1.059, 1.804, 3.12], [7.734, 9.717, 10.586], [0.086, 0.001, 4.737], [10.864, 1.468, 0.05], [4.866, 1.336, 4.175]], "Si": [[5.732, 2.272, 10.702], [2.382, 6.845, 6.267], [7.569, 6.915, 1.409], [2.297, 0.5, 10.193], [3.301, 3.839, 0.112], [7.063, 2.58, 6.579], [6.938, 1.223, 1.28], [9.817, 1.472, 1.341], [11.495, 1.245, 3.791], [2.784, 11.148, 7.396], [10.718, 4.29, 1.344], [4.912, 11.495, 11.507], [11.655, 11.009, 6.12], [5.015, 5.236, 2.071], [9.67, 6.135, 3.593], [7.103, 4.29, 8.936], [1.637, 3.113, 2.366], [3.823, 8.235, 7.44], [9.432, 7.487, 8.499], [6.553, 8.94, 11.359], [9.252, 0.561, 7.779], [9.295, 5.576, 10.82], [8.957, 10.178, 9.705], [6.329, 7.108, 8.938], [11.118, 2.738, 8.264], [1.578, 3.557, 9.728]]}}, "structure_relaxed_by_dft": {"cubic_cell_side_angstrom": 11.777, "positions_angstrom": {"Ge": [[1.648, 3.414, 6.736], [5.997, 2.675, 3.797], [4.265, 1.589, 5.771], [11.032, 0.426, 10.5], [11.086, 7.792, 5.785], [3.605, 4.686, 4.397], [10.573, 3.823, 5.555]], "O": [[3.562, 7.903, 5.831], [10.521, 5.486, 2.394], [0.531, 2.12, 7.386], [9.964, 6.599, 9.745], [10.066, 3.484, 7.238], [10.506, 0.721, 2.584], [2.732, 2.499, 5.782], [7.379, 3.975, 7.366], [2.129, 4.471, 10.907], [11.092, 9.505, 5.857], [3.435, 9.718, 7.836], [8.21, 1.515, 7.06], [0.925, 7.184, 5.717], [5.69, 0.175, 1.069], [10.213, 7.088, 7.13], [5.514, 3.746, 2.452], [10.344, 7.417, 4.267], [10.394, 11.724, 6.888], [10.668, 2.373, 4.606], [3.652, 0.001, 6.223], [4.902, 3.725, 5.003], [6.193, 6.1, 1.476], [10.261, 1.418, 8.961], [0.442, 4.381, 5.852], [5.242, 9.909, 11.365], [2.257, 3.987, 8.288], [8.427, 11.298, 8.669], [2.735, 2.771, 1.198], [6.148, 7.647, 10.437], [8.44, 6.348, 0.153], [9.537, 4.995, 4.779], [4.34, 3.049, 10.932], [8.383, 4.585, 9.871], [5.281, 7.848, 7.965], [2.814, 5.308, 5.859], [2.256, 4.098, 3.449], [0.824, 11.543, 10.258], [5.596, 1.924, 6.895], [8.311, 6.699, 2.836], [7.305, 2.854, 5.007], [10.033, 10.832, 10.675], [8.448, 0.699, 0.893], [11.708, 3.611, 9.454], [0.427, 3.776, 1.542], [2.628, 7.13, 7.872], [4.303, 5.923, 3.359], [6.67, 2.42, 0.188], [9.678, 9.025, 8.831], [1.214, 10.933, 6.993], [1.873, 2.065, 10.236], [5.495, 0.689, 10.34], [2.9, 0.267, 8.72], [6.463, 2.898, 9.415], [3.939, 5.099, 0.848], [10.442, 4.772, 11.608], [3.271, 11.729, 11.353], [7.118, 8.431, 1.005], [6.031, 5.496, 9.021], [7.089, 1.706, 2.768], [7.813, 7.272, 8.341], [9.654, 3.057, 1.662], [1.076, 1.78, 3.112], [7.721, 9.685, 10.578], [0.087, 11.775, 4.738], [10.849, 1.481, 0.049], [4.864, 1.329, 4.157]], "Si": [[5.724, 2.271, 10.669], [2.38, 6.825, 6.263], [7.56, 6.901, 1.4], [2.289, 0.513, 10.176], [3.294, 3.84, 0.097], [7.057, 2.588, 6.569], [6.932, 1.233, 1.273], [9.801, 1.467, 1.337], [11.483, 1.231, 3.779], [2.783, 11.131, 7.394], [10.698, 4.274, 1.348], [4.894, 11.484, 11.499], [11.635, 10.991, 6.123], [5.007, 5.223, 2.059], [9.648, 6.129, 3.582], [7.094, 4.282, 8.921], [1.645, 3.091, 2.356], [3.813, 8.221, 7.441], [9.42, 7.466, 8.49], [6.529, 8.923, 11.346], [9.229, 0.563, 7.774], [9.294, 5.563, 10.8], [8.94, 10.159, 9.697], [6.308, 7.082, 8.935], [11.09, 2.744, 8.243], [1.566, 3.569, 9.705]]}}, "run_times": ["melt and quench on the learned potential PET-MAD-S 1.6 (with VASP's single points, to correct its pressure), 6 runs (99 to 102 atoms): 6,815 to 11,525 s each on 4 vCPUs (AMD EPYC).", "r²SCAN+rVV10 relaxation in VASP, 6 runs (99 to 102 atoms): 469 to 2,104 s each on 16 vCPUs (AMD EPYC, Intel Xeon).", "r²SCAN response to a field in VASP, 4 runs (99 to 102 atoms): 1,469 to 5,940 s each on 16 vCPUs (AMD EPYC).", "r²SCAN response to a field in VASP (again, by damped steps, as the Born charges had missed their sum rule), 3 runs (99 to 102 atoms): 2,011 to 2,404 s each on 16 vCPUs (AMD EPYC).", "r²SCAN+rVV10 force constants in VASP, 4 runs (99 to 102 atoms): 943 to 1,245 s each on 16 vCPUs (AMD EPYC, Intel Xeon).", "r²SCAN+rVV10 elastic constants in VASP, 6 runs (99 to 102 atoms): 1,297 to 2,685 s each on 16 vCPUs (AMD EPYC, Intel Xeon).", "HSE06 levels in VASP, 4 runs (99 to 102 atoms): 192 to 416 s each on 16 vCPUs (AMD EPYC).", "r²SCAN optical spectrum in VASP, 4 runs (99 to 102 atoms): 545 to 794 s each on 16 vCPUs (AMD EPYC)."]}